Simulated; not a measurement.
{"formula": "RuGe", "space_group": "P2_13", "property": "an error bar on a formation energy", "method": {"name": "BEEF-vdW's ensemble, starting from the crystal as relaxed in r²SCAN", "program": "VASP 6.6.1", "settings": {"compare": "elements"}, "run_in": "BEEF-vdW", "as_run": ["Energies in BEEF-vdW, by VASP. Each spread is one standard deviation over its ensemble of functionals, with the structures and densities held.", "The crystal was relaxed again in BEEF-vdW, without spin, as its ground state had no moments, and its volume grew by 3.0%."], "by_quantity": ["formation energy: BEEF-vdW, with its ensemble's spread"], "in_general": "The crystal, its elements and competing phases are relaxed in BEEF-vdW, which has an ensemble of variants (Wellendorff et al., 2012). All variants are GGAs with the same dispersion, so their spread misses shared errors. Of our 124 nonmagnetic compounds, 65% had a measured enthalpy within one spread. BEEF-vdW's formation enthalpies averaged 0.18 eV per atom too shallow for insulators, 0.12 for carbides, nitrides and borides, and about right for intermetallics. VASP gives the energies, their parts, forces and stresses, and ASE makes the ensemble's members from the parts. Our own scripts step the structures to their minima, take differences between phases, and work out the members' spread and shares."}, "notes": ["Energies in BEEF-vdW, by VASP. Each spread is one standard deviation over its ensemble of functionals, with the structures and densities held.", "It wasn't set against any competing phase."], "values": {"formation_energy_in_BEEF-vdW_in_eV_per_atom": -0.24, "spread_of_the_formation_energy_over_BEEF-vdW's_ensemble_in_eV_per_atom": 0.137}, "structure": {"cell": {"a": 4.854}, "sites": [["Ru", "4a", 0.3727, 0.3727, 0.3727], ["Ge", "4a", 0.6639, 0.6639, 0.6639]], "relaxed_in": "r²SCAN", "starting_structure": "a calculated one from the Materials Project"}, "notes_on_the_results": {"notes": ["The crystal was relaxed again in BEEF-vdW, without spin, as its ground state had no moments, and its volume grew by 3.0%.", "Formation energy: −0.240 eV per atom, with a spread of 0.137, from hcp Ru (space group P6_3/mmc) and Ge (space group Fd-3m)."], "on_the_method": {"uncertainty_of_the_calculation": {"formation energy": "0.14 eV per atom"}}}, "run_times": {"this_calculation": ["VASP, BEEF-vdW single point, 3 runs (8 atoms): from 21 s (54 k-points, light settings) to 44 s (256 k-points) on 16 vCPUs, summing to 95 s.", "The learned potential PET-OMat, finite-difference Hessian to precondition DFT's relaxation (8 atoms): 8 s on 4 vCPUs (Intel Xeon).", "VASP, BEEF-vdW relaxation (8 atoms, 5×5×5 k-mesh, 3 steps): 95 s on 16 vCPUs (AMD EPYC).", "VASP, BEEF-vdW single point with its error ensemble, 3 runs: from 20 s (2 atoms, 13×13×13 k-mesh) to 49 s (8 atoms, 250 k-points) on 16 vCPUs, summing to 95 s.", "Together these used 77 vCPU-minutes."]}}